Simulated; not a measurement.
{"step": "Nb(CH3NCH2)(N(CH3)2)* → Nb(N(CH3)2)* + CH3NCH2*", "face": "NbSi₂(10-12)", "about": "Part of a network of reactions for the thermal atomic layer deposition of NbSi2 on itself. The slab was cut from the crystal at rev-vdW-DF2's lattice (a = 4.810, c = 6.607 Å), and is 7.6 Å thick, with its lowest 52% of atoms held and Si outermost. In rev-vdW-DF2 it had the lowest surface energy, by only 1 to 3%, of 24 endings of 6 low-index faces that aren't polar, each in its smallest cell, at chemical potentials midway between those of the film's equilibria with its two neighbouring solids. In rev-vdW-DF2's tests of this slab with Cl, CO and an adatom, a finer k-mesh than the energies' moved an energy of adsorption by up to 0.006 eV (0.5%), a wider cell (where the site was the same) by 0.01 eV (1.0%), and more held layers by 0.03 eV (2.5%), where the percentages are of those energies' mean size.", "method": "Plane-wave PAW DFT in our DFT code. rev-vdW-DF2 made the structures and vibrations, from starts that learned potentials proposed, and r²SCAN+rVV10, optB88-vdW and RPBE are single points on those structures. optB88-vdW is close kin to rev-vdW-DF2, so their agreement shows little, and RPBE has no dispersion, so it binds large fragments too weakly. A star marks what is adsorbed. Each fragment is alone in its cell on a clean face, where a film that grows is crowded and rough. Energies are electronic, with no zero-point energy unless they say so. The slab is Nb27Si60, with its lowest 45 atoms held, in a cell of 1.53 nm² by 25 Å, with a dipole correction. Its k-mesh is 2×2 shifted for structures and 3×3 shifted for energies, which are extrapolated from a Gaussian smearing of 0.2 eV. Each energy had a search for lower electronic states. rev-vdW-DF2's also tested for a magnet, and the other methods have spin only where it found one. Wavenumbers are with the slab held still, so by the reduced mass the stretch of a bond to one of its atoms is too low, by up to about half where that atom is much the lighter. Reactants and products are each at their lowest found, and apart, from runs that aren't among those timed here. Atoms count as bonded within 1.22 times the sum of their covalent radii plus 0.1 Å, and hollows of different stacking aren't told apart.", "search": "The learned potential PET-MAD began 18 scans and 40 guesses with the bonds half made, and refined the lowest, which it also tried at 24 other places. Another learned potential climbed from 32 copies of the lowest tops. DFT tried 4 of the lowest paths, and a lower one may exist. Moves between sites and conformers are taken to be faster than the step. One calculator jumped between all these structures, which is the likely cause of any warning on its trajectory's energy.", "known_errors": ["Against 15 barriers of small molecules on Ru, Rh, Ir and NiAl, derived from measurements (three are those of functionals that match molecular beams, one of them RPBE), the mean absolute error was 0.41 eV (46% of the mean size) in rev-vdW-DF2, 0.50 (55%) in r²SCAN+rVV10, 0.35 (39%) in optB88-vdW and 0.16 (18%) in RPBE. On average rev-vdW-DF2 put the 7 from the gas 0.56 eV (77%) too low, the 5 splittings on the surface 0.29 eV (31%) too low and the 3 recombinations 0.28 eV (22%) too high. In rev-vdW-DF2, 29 differences between them of over 0.2 eV (0.87 on average) were 58% off, and 86% had the right sign. So rev-vdW-DF2 missed our pass mark (0.2 eV and 25%, with differences under 50% off and 85% right in sign). RPBE met it. Trends between faces are barely tested. No measured case had a halogen, a precursor or a large ligand, or was on Mo or a silicide.", "In all 26 whole reactions that were checked against tabulated enthalpies (of metal halides, carbonyls and RuO₄), all four methods put the way from the gaseous precursor to the film too far uphill, by a mean 1.6 to 1.9 eV a molecule (47% to 57% of the mean size). Their spread doesn't show this error, and how it's shared among the steps is unknown.", "A random 162 steps were searched again on PET-MAD alone, about three times as hard and from another seed. In rev-vdW-DF2 its top was over 0.1 eV lower (about 14% of a typical barrier) in 24, and that much higher in 11. Only 10 of the lower ones were converged saddles that lead to the products, and those were at most 0.5 eV lower.", "As a test of the program alone, VASP made r²SCAN+rVV10 single points on the same structures for 1099 steps of smaller fragments without spin. Its barriers differed from our DFT code's by a mean 0.004 eV (0.6% of their mean size), and by at most 0.03."], "outcome": "The top is a saddle that was converged on DFT's forces, with a negative curvature along its mode. DFT relaxations from its two sides gave the structures before and after it. Those could stop at 0.05 eV/Å, so either may be a shelf and no true minimum.", "top_above_the_reactants_eV": {"rev-vdW-DF2": 1.19, "r²SCAN+rVV10": 1.35, "optB88-vdW": 1.18, "RPBE": 1.04, "range": "0.31 eV, 26% of their mean size (0.17 eV without RPBE)"}, "reaction_energy_eV": {"rev-vdW-DF2": 0.15, "r²SCAN+rVV10": 0.2, "optB88-vdW": 0.15, "RPBE": -0.06, "range": "0.26 eV, 186% of their mean size (0.05 eV without RPBE)", "signs": "differ, but only by RPBE's"}, "rates": {"about": "By transition-state theory, at kT/h over the highest in free energy of the top and the two sides, with no tunnelling, diffusion or count of equivalent paths. Where two fragments meet, a constant is per site, and is to be multiplied by both coverages. The adsorbate's atoms vibrate harmonically on a rigid slab, with imaginary modes and those under 50 cm⁻¹ raised to that, which understates the entropy of what is loosely bound.", "°C": [200, 300, 400], "forward": {"rev-vdW-DF2_zero_point_change_to_the_top_eV": -0.06, "rev-vdW-DF2_prefactor_over_the_top_at_300_°C_per_s": "3.6e+13", "log10_rate_constant_per_s": {"rev-vdW-DF2": [1.4, 3.6, 5.1], "r²SCAN+rVV10": [-0.3, 2.2, 3.9], "optB88-vdW": [1.5, 3.7, 5.2], "RPBE": [3.1, 4.9, 6.3], "range": [3.4, 2.7, 2.4], "range_without_RPBE": [1.8, 1.5, 1.3]}}, "backward": {"rev-vdW-DF2_zero_point_change_to_the_top_eV": -0.05, "rev-vdW-DF2_prefactor_over_the_top_at_300_°C_per_s": "5.6e+12", "log10_rate_constant_per_s": {"rev-vdW-DF2": [2.2, 4.1, 5.4], "r²SCAN+rVV10": [1.1, 3.1, 4.6], "optB88-vdW": [2.3, 4.2, 5.5], "RPBE": [1.6, 3.5, 4.9], "range": [1.2, 1.1, 0.9], "range_without_RPBE": [1.2, 1.1, 0.9]}}}, "in_rev-vdW-DF2": {"apart": {"Nb(CH3NCH2)(N(CH3)2)*": "Nb to 2 Nb and 4 Si; C to 1 Si; N to 1 Nb; N to 1 Si", "Nb(N(CH3)2)*": "Nb to 2 Nb and 5 Si", "CH3NCH2*": "C to 1 Si; N to 1 Nb and 1 Si"}, "along_the_path": {"before": {"eV_against_the_top_on_the_structures_mesh": -1.06, "parting_Nb1–N5_Å": 2.19, "bonded": "Nb to 2 Nb and 5 Si; C to 1 Si; N to 1 Nb"}, "top": {"eV_against_the_top_on_the_structures_mesh": 0.0, "parting_Nb1–N5_Å": 3.4, "bonded": "Nb to 2 Nb and 5 Si; C to 1 Si; N to 1 Nb"}, "after": {"eV_against_the_top_on_the_structures_mesh": -0.37, "parting_Nb1–N5_Å": 3.8, "bonded": "Nb to 2 Nb and 5 Si; C to 1 Si; N to 1 Nb and 1 Si"}}, "at_the_top": {"bonds_to_the_slab_Å": {"Nb1–Si(s)": [2.58, 2.58, 2.67, 2.68, 2.75], "Nb1–Nb(s)": [3.18, 3.25], "C2–Si(s)": [1.96], "N5–Nb(s)": [2.11]}, "own_bonds_Å": {"C2–N5": 1.45, "N5–C6": 1.46, "Nb1–N14": 1.99, "C10–N14": 1.44, "Nb1–C15": 2.69, "N14–C15": 1.46}, "bader_charge_e": -0.24, "bader_charges_e": {"Nb1": 1.14, "C2": -0.27, "N5": -1.09, "C6": 0.33, "C10": 0.36, "N14": -1.11, "C15": 0.3}, "work_function_eV": {"clean": 4.98, "with_it": 4.0}, "d_band_centre_of_the_bonded_atoms_when_clean_eV": 0.64, "largest_move_of_a_slab_atom_Å": 0.52, "wavenumbers_cm-1": "6 52 66 87 119 136 140 147 155 194 198 219 230 273 290 310 322 405 525 558 634 894 896 1029 1041 1050 1066 1090 1100 1143 1159 1187 1235 1361 1372 1381 1391 1416 1422 1426 1427 1437 1466 2776 2805 2871 2872 2891 2912 2913 2922 2930 3003 3005", "structure_Å": "Nb1 0.00 0.00 0.95; C2 2.68 2.28 1.50; H3 3.58 2.89 1.25; H4 2.81 1.88 2.52; N5 1.45 3.05 1.34; C6 0.84 3.50 2.58; H7 0.53 2.64 3.20; H8 1.55 4.11 3.18; H9 -0.05 4.11 2.37; C10 1.91 -0.72 3.49; H11 1.81 -1.73 3.94; H12 2.12 -0.02 4.32; H13 2.77 -0.73 2.81; N14 0.72 -0.34 2.78; C15 -0.51 -0.38 3.57; H16 -0.68 -1.38 4.02; H17 -1.40 -0.16 2.93; H18 -0.51 0.38 4.37; Si(s) -0.17 0.24 -1.62; Nb(s) 0.61 2.80 -0.57; Nb(s) -2.59 -0.73 -0.74; Si(s) 1.67 -1.35 -0.65; Si(s) 2.38 0.90 0.14; Si(s) -0.80 -2.44 -0.03; Si(s) -1.81 1.63 0.10"}}, "doubts": ["Some of these results are doubtful; see the notes after them."], "notes_on_the_results": {"doubts": ["On a rigid slab the saddle has no imaginary mode, so its lowest one is left out of the rates."]}, "run_times": ["a search for a fragment's poses with the learned potential PET-MAD (105 atoms): 1,161 s on 16 vCPUs (Intel Xeon).", "a search for a step's saddles with the learned potential PET-MAD (105 atoms): 1,053 s on 16 vCPUs (Intel Xeon).", "rev-vdW-DF2 search for a saddle and its ends in our DFT code, with the learned potential PET-MAD choosing the steps, 2 runs (105 atoms): 492 to 1,126 s each on 16 vCPUs (AMD EPYC).", "rev-vdW-DF2 relaxation of a slab in our DFT code (87 atoms): 33 s on 16 vCPUs (AMD EPYC).", "rev-vdW-DF2 single point on a slab in our DFT code, with a search for lower electronic states, 3 runs (87 to 105 atoms): 16 to 210 s each on 16 vCPUs (AMD EPYC).", "r²SCAN+rVV10 single point on a slab in our DFT code, with a search for lower electronic states, 2 runs (87 to 105 atoms): 89 to 143 s each on 16 vCPUs (AMD EPYC).", "optB88-vdW single point on a slab in our DFT code, with a search for lower electronic states, 2 runs (87 to 105 atoms): 48 to 59 s each on 16 vCPUs (AMD EPYC).", "RPBE single point on a slab in our DFT code, with a search for lower electronic states, 2 runs (87 to 105 atoms): 24 to 45 s each on 16 vCPUs (AMD EPYC).", "searches for saddles and their ends with a learned potential, and not DFT (105 atoms): 13 s on one shared H100.", "rev-vdW-DF2 force constants of an adsorbate by finite differences in our DFT code, 3 runs (105 atoms): 516 to 845 s each on 16 vCPUs (AMD EPYC, Intel Xeon)."]}